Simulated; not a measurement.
{"formula": "Ca5CuO6", "space_group": "C2/m", "property": "relaxed structure and formation energy", "method": {"name": "r²SCAN+U (U = 3 eV on Cu)", "program": "dft", "known_error": "On oxides, oxysalts and halides of mono- and divalent Cu in our tests, each left out of the fit of its elements' energies, it missed measured formation enthalpies by 0.02 eV per atom on average. Its competing phases and elements may have used one too. Put on one zero, their energies agreed within 0.13 meV per atom in nine of ten, but about one magnetic run in fifty ended in another state."}, "notes": ["A learned potential took the relaxation's first steps, and DFT finished it. No distortion of lower symmetry was looked for, except any that an order of spins or orbitals brings, so the crystal may be unstable against one.", "The hull is built from a list of measured and predicted phases of these elements, in the same method. Most of those were relaxed by a learned potential and then loosely by DFT, which in a few left the potential's cell as it was.", "The energies of the metals with a U, and of O₂, F₂ and Cl₂, each have a shift that is fitted to measured formation enthalpies.", "A label such as Ca1 counts that element's sites, in the structure's order.", "The formation energy is relative to fcc Ca, Cu's fitted energy and O₂'s fitted energy.", "Our list of phases has no other structure of this formula, so none was compared.", "Its gap is called direct or indirect in the zone of the magnetic cell, which is twice as large as the crystal's primitive cell and folds its bands.", "In our tests on ten oxides and oxychlorides of divalent Cu, the gap in r²SCAN with a U missed measured ones by 0.4 eV on average, and was from 1.0 too narrow to 0.4 too wide.", "r²SCAN+U can choose the wrong magnetic order, or give one to a crystal that really has none."], "caution": "Some of these results are doubtful; see the notes after them.", "values": {"formation_energy_eV_per_atom": -2.805, "energy_above_hull_meV_per_atom": 79, "band_gap_eV": 1.6, "gap_is_direct": false, "least_direct_gap_eV": 1.65, "density_g_per_cm3": 3.81, "volume_Å3_per_atom": 13.07, "magnetic_order": "antiferromagnetic", "kind_of_order_is_decided_in_this_method": true, "net_moment_μB_per_formula_unit": 0.0, "dimensions_of_bonding": 3, "is_polar": false, "nearest_neighbours_Å": {"Cu–O": 2.07, "Ca–O": 2.3}, "neighbours": {"Ca1": "6 O (4 at 2.34 and 2 at 2.54 Å) [CaO₆ octahedron]", "Ca2": "6 O (2 at 2.30, 2 at 2.37 and 2 at 2.38 Å) [CaO₆ octahedron, angles 85 to 95°]", "Ca3": "6 O (2 at 2.31, 2 at 2.40 and 2 at 2.41 Å) [CaO₆ octahedron, angles 84 to 94°]", "Cu": "6 O (2 at 2.07 and 4 at 2.41 Å, the nearest two 180° apart) [CuO₆ octahedron, uneven bonds]", "O1": "1 Cu at 2.07 Å and 5 Ca (2 at 2.38, 2 at 2.41 and 1 at 2.54 Å)", "O2": "5 Ca at 2.30 to 2.40 Å and 1 Cu at 2.41 Å"}, "shortest_distances_of_other_pairs_Å": {"Ca–Ca": 3.29, "Ca–Cu": 3.3}, "lowest_mixture_of_other_formulas": [{"formula": "CaO", "space_group": "Fm-3m", "share_of_atoms": 0.5, "formation_energy_eV_per_atom": -3.293, "structure_is_from": "the Materials Project"}, {"formula": "Ca2CuO3", "space_group": "Immm", "share_of_atoms": 0.5, "formation_energy_eV_per_atom": -2.476, "structure_is_from": "the Materials Project"}], "energy_above_that_mixture_meV_per_atom": 79}, "structure": {"cell": {"a": 5.714, "b": 10.104, "c": 5.705, "beta": 107.72}, "sites": [["Ca", "2a", 0, 0, 0], ["Ca", "4g", 0, 0.3359, 0], ["Ca", "4h", 0, 0.1696, 0.5], ["Cu", "2d", 0, 0.5, 0.5], ["O", "4i", 0.2743, 0, 0.7229], ["O", "8j", 0.2435, 0.1659, 0.2433]], "relaxed_in": "r²SCAN+U (U = 3 eV on Cu)", "before_relaxation": {"source": "a calculated one from the Alexandria database", "space_group": "C2/m", "cell": {"a": 5.766, "b": 10.225, "c": 5.756, "beta": 107.4}, "sites": [["Ca", "2a", 0, 0, 0], ["Ca", "4g", 0, 0.3361, 0], ["Ca", "4h", 0, 0.1699, 0.5], ["Cu", "2d", 0, 0.5, 0.5], ["O", "4i", 0.2729, 0, 0.7237], ["O", "8j", 0.2402, 0.1675, 0.2407]]}}, "notes_on_the_results": {"notes": ["The lowest orders that were compared lie within 1 meV per magnetic atom of each other, so in this method the crystal would order only below about 10 K, if at all, unless other pairs of spins couple more strongly.", "Occupations of the d shells' natural orbitals, out of 1 for each spin, with U = 3 eV on Cu: Cu, majority 1.00 × 4, 0.99 and minority 1.00 × 4, 0.36.", "The electrons with a U may settle in several states, and this is the lowest that a search found in this cell."]}, "run_times": {"relaxation_and_ground_state": ["The learned potential PET-MAD, first guess at the structure, which DFT may not use (12 atoms): 16 s on 4 vCPUs (AMD EPYC).", "r²SCAN+U single point, 9 runs: from 6 s (12 atoms, 4×4×4 k-mesh, light settings) to 19 s (24 atoms, 32 k-points, spin-polarised, light settings) on 4 vCPUs (AMD EPYC), summing to 2.1 min.", "r²SCAN+U single point, 5 runs (spin-polarised): from 8 s (24 atoms, 32 k-points, light settings) to 19 s (24 atoms, 147 k-points) on 16 vCPUs (AMD EPYC), summing to 64 s.", "r²SCAN+U search for the lowest filling of the orbitals, 2 runs (spin-polarised, light settings): 9 s (12 atoms, 3×3×3 k-mesh) and 13 s (24 atoms, 8 k-points) on 4 vCPUs (AMD EPYC).", "r²SCAN+U relaxation (12 atoms, 4×4×4 k-mesh, spin-polarised, 5 steps): 10 s on 16 vCPUs (AMD EPYC).", "r²SCAN+U single point with band energies, 2 runs (24 atoms, 147 k-points, spin-polarised): 35 s (bands at 46 k-points) and 44 s (bands at 77 k-points) on 16 vCPUs (AMD EPYC).", "Together these used 52 vCPU-minutes."]}}